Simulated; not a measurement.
{"formula": "Zn4B6O12S", "space_group": "I-43m", "property": "elastic stiffness", "method": {"name": "r²SCAN, from the stresses under strains of about 1% with the atoms relaxed, at 0 K", "program": "dft", "known_error": "In our tests of r²SCAN on semiconductors and insulators without moments, the bulk modulus was typically 6% from the measured one (167 crystals), and the shear modulus 4%, mostly too high (57)."}, "notes": ["The constants are the independent ones, in Voigt's notation.", "The first three moduli are a polycrystal's, as Hill's means of Reuss's and Voigt's bounds, and they give the sound speeds and the Debye temperature. The hydrostatic bulk modulus is a single crystal's, in the limit of zero pressure. The minimum conductivity is Cahill's estimate of what vibrations alone would carry in the same solid fully disordered, at high temperature, and isn't the crystal's.", "An elastically stable crystal can still have unstable vibrations.", "The remaining notes are on the crystal's structure and ground state.", "The gap in r²SCAN is typically 20 to 30% too narrow, by our tests."], "structure": {"cell": {"a": 7.622}, "sites": [["Zn", "8c", 0.1711, 0.1711, 0.1711], ["B", "12d", 0.25, 0.5, 0], ["O", "24g", 0.1429, 0.1429, 0.425], ["S", "2a", 0, 0, 0]], "relaxed_in": "r²SCAN", "starting_structure": "a measured one from the Crystallography Open Database"}, "values": {"bulk_modulus_GPa": 192, "shear_modulus_GPa": 90.8, "young_modulus_GPa": 235, "poisson_ratio": 0.3, "elastically_stable": true, "elastic_constants_GPa": {"C11": 297, "C12": 139, "C44": 99.3}, "density_g_per_cm3": 4.13, "hydrostatic_bulk_modulus_GPa": 192, "bulk_modulus_bounds_GPa": [192, 192], "shear_modulus_bounds_GPa": [90.2, 91.3], "universal_anisotropy_index": 0.06, "bulk_over_shear_modulus": 2.11, "young_moduli_along_x_y_z_GPa": [209, 209, 209], "linear_compressibilities_along_x_y_z_per_TPa": [1.74, 1.74, 1.74], "longitudinal_sound_speed_km_per_s": 8.7, "transverse_sound_speed_km_per_s": 4.69, "mean_sound_speed_km_per_s": 5.23, "debye_temperature_K": 733, "minimum_lattice_thermal_conductivity_W_per_m_K": 2.2}, "ground_state": {"method": "r²SCAN", "program": "dft", "energy_above_hull_meV_per_atom": 0, "magnetic_order": "none"}, "run_times": {"this_property": ["r²SCAN relaxation in a fixed cell for the elastic constants, 3 runs (23 atoms, 5×5×5 k-mesh): from 7 s (1 step) to 44 s (5 steps) on 16 vCPUs (AMD EPYC), summing to 93 s."]}}